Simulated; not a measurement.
{"formula": "HgGeSe", "space_group": "P2_1/m", "property": "surface energy and work function", "of": {"face": "(0 0 1)", "termination": "Hg, with GeSe at 2.87 Å beneath it as cut"}, "method": {"name": "r²SCAN+rVV10 on a slab", "program": "dft"}, "notes": ["The slab is bare and stoichiometric. A learned potential (PET-OMat) chose its cut and starting positions, from which r²SCAN+rVV10 relaxed it.", "The values leave out spin–orbit coupling."], "caution": "Some of these results are doubtful; see the notes after them.", "structure": {"cell": {"a": 4.224, "b": 3.904, "c": 8.849, "beta": 89.88}, "sites": [["Hg", "2e", 0.2521, 0.25, 0.474], ["Ge", "2e", 0.1779, 0.25, 0.1488], ["Se", "2e", 0.232, 0.25, 0.8503]], "relaxed_in": "r²SCAN+rVV10", "starting_structure": "a calculated one from the Alexandria database", "slab": {"atoms": 12, "thickness_A": 17.7, "surface_cell": {"a": 3.9, "b": 4.22, "gamma": 90.0}}}, "values": {"surface_energy_J_per_m2": null, "work_function_eV": null}, "ground_state": {"method": "r²SCAN+rVV10", "program": "dft", "energy_above_hull_meV_per_atom": 70, "magnetic_order": "none"}, "notes_on_the_results": {"notes": ["More than 3.5 Å below the face, neighbouring atoms move 0.5 Å against each other as the slab relaxes, so it may no longer be a piece of this crystal. So its figures are unreliable, and none is given as a value.", "The cut breaks 24.3 Hg–Hg (2.90 to 2.92 Å) bonds per nm², besides 12.1 Hg–Se (3.33 Å) contacts, for the two new faces together.", "The remaining notes are on the crystal's structure and ground state.", "The crystal's relaxation moved far from the starting structure."], "on_the_method": {"known_error": "None applies, since it gives no value."}}, "run_times": {"this_property": ["The learned potential PET-OMat, first guess at the structure, which DFT may not use (6 atoms): 8 s on 4 vCPUs (Intel Xeon).", "The learned potential PET-OMat, screening and relaxations of candidate slabs, 3 runs (at most 112 atoms): from 42 s (1 face) to 2.7 min (14 faces) on 16 vCPUs, summing to 4.4 min.", "r²SCAN+rVV10 relaxation in a fixed cell (12 atoms, 90 k-points, cell with vacuum, 5 steps): 1.9 min on 4 vCPUs (Intel Xeon 6975P-C).", "r²SCAN+rVV10 relaxation in a fixed cell (24 atoms, 50 k-points, cell with vacuum, 17 steps): 8.2 min on 16 vCPUs (AMD EPYC).", "r²SCAN+rVV10 single point, 3 runs: from 37 s (6 atoms, 1,456 k-points) to 2.0 min (12 atoms, 182 k-points, cell with vacuum) on 4 vCPUs, summing to 3.5 min.", "r²SCAN+rVV10 single point (24 atoms, 98 k-points, cell with vacuum): 69 s on 16 vCPUs (AMD EPYC).", "r²SCAN+rVV10 single point (12 atoms, 784 k-points): 4 s on one H100 GPU.", "r²SCAN+rVV10 relaxation in a fixed cell, 3 runs (cell with vacuum): from 37 s (12 atoms, 90 k-points, 8 steps) to 85 s (24 atoms, 50 k-points, 15 steps) on 16 vCPUs, summing to 3.2 min.", "r²SCAN+rVV10 single point, 4 runs: from 15 s (6 atoms, 1,428 k-points) to 78 s (30 atoms, 84 k-points, cell with vacuum) on 16 vCPUs (Intel Xeon), summing to 2.8 min.", "Together these used 5.6 vCPU-hours and 4 s of an H100.", "These runs were for 5 cuts of its faces together."]}}